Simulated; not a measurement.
{"formula": "BaMgZn2", "space_group": "Pnma", "property": "relaxed structure and formation energy", "method": {"name": "r²SCAN", "program": "dft", "known_error": "On alloys and other crystals with few anions or none in our tests, it missed measured formation enthalpies by 0.05 eV per atom and volumes by 1.5% on average. Its competing phases and elements may have used any of our builds. Put on one zero, their energies agreed within 0.13 meV per atom in nine of ten, but about one magnetic run in fifty ended in another state."}, "notes": ["A learned potential took the relaxation's first steps, and DFT finished it. No distortion of lower symmetry was looked for, except any that an order of spins or orbitals brings, so the crystal may be unstable against one.", "The hull is built from a list of measured and predicted phases of these elements, in the same method. Most of those were relaxed by a learned potential and then loosely by DFT, which in a few left the potential's cell as it was.", "The states at the Fermi level are averaged over about 0.1 eV.", "The formation energy is relative to bcc Ba, hcp Mg and hcp Zn.", "Our list of phases has no other structure of this formula, so none was compared."], "structure": {"cell": {"a": 7.6, "b": 7.055, "c": 8.022}, "sites": [["Ba", "4c", 0.0161, 0.25, 0.1514], ["Mg", "4c", 0.3348, 0.25, 0.8079], ["Zn", "8d", 0.1421, 0.0737, 0.5462]], "relaxed_in": "r²SCAN", "before_relaxation": {"source": "a calculated one from the Alexandria database", "space_group": "Pnma", "cell": {"a": 7.768, "b": 7.034, "c": 8.032}, "sites": [["Ba", "4c", 0.0155, 0.25, 0.1503], ["Mg", "4c", 0.3388, 0.25, 0.8068], ["Zn", "8d", 0.1472, 0.0689, 0.5468]]}}, "values": {"formation_energy_eV_per_atom": -0.164, "energy_above_hull_meV_per_atom": 31, "cohesive_energy_eV_per_atom": 1.84, "band_gap_eV": 0.0, "states_at_fermi_level_per_eV_per_atom": 0.49, "unenhanced_sommerfeld_coefficient_mJ_per_K2_per_mol_of_atoms": 1.15, "density_g_per_cm3": 4.51, "volume_Å3_per_atom": 26.88, "magnetic_order": "none", "dimensions_of_bonding": 3, "is_polar": false, "nearest_neighbours_Å": {"Zn–Zn": 2.49, "Mg–Zn": 2.85, "Ba–Zn": 3.48}, "neighbours": {"Ba": "8 Zn at 3.48 to 3.56 Å, 4 Mg (1 at 3.67, 2 at 3.91 and 1 at 3.93 Å) and 4 Ba (2 at 4.12 and 2 at 4.29 Å)", "Mg": "6 Zn (2 at 2.85, 2 at 2.89 and 2 at 2.98 Å), 4 Ba (1 at 3.67, 2 at 3.91 and 1 at 3.93 Å) and 2 Mg at 3.91 Å", "Zn": "2 Zn at 2.49 and 2.51 Å (114° apart), 3 Mg (1 at 2.85, 1 at 2.89 and 1 at 2.98 Å) and 4 Ba at 3.48 to 3.56 Å"}, "lowest_mixture_of_other_formulas": [{"formula": "BaZn5", "space_group": "Cmcm", "share_of_atoms": 0.536, "formation_energy_eV_per_atom": -0.26, "structure_is_from": "the Materials Project"}, {"formula": "BaMg2", "space_group": "P6_3/mmc", "share_of_atoms": 0.375, "formation_energy_eV_per_atom": -0.097, "structure_is_from": "the Materials Project"}, {"formula": "Ba2Zn3", "space_group": "Immm", "share_of_atoms": 0.089, "formation_energy_eV_per_atom": -0.215, "structure_is_from": "Alexandria"}], "energy_above_that_mixture_meV_per_atom": 31}, "notes_on_the_results": {"notes": ["No lower state came from starting with parallel spins."]}, "run_times": {"relaxation_and_ground_state": ["The learned potential PET-MAD, first guess at the structure, which DFT may not use (16 atoms): 8 s on 4 vCPUs (Intel Xeon).", "r²SCAN single point, 5 runs (16 atoms): from 22 s (96 k-points, light settings) to 56 s (96 k-points, spin-polarised, light settings) on 4 vCPUs (Intel Xeon 6975P-C), summing to 3.3 min.", "r²SCAN relaxation (16 atoms, 96 k-points, 7 steps): 55 s on 4 vCPUs (Intel Xeon 6975P-C).", "r²SCAN single point with band energies (16 atoms, 120 k-points, bands at 120 k-points): 74 s on 4 vCPUs (Intel Xeon Platinum 8375C).", "Together these used 22 vCPU-minutes."]}}